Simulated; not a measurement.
{"series": "Hf at charge +1 in amorphous films", "what_changes": "the film", "about": "These values are gathered from the members' own records, and the series may have further members that aren't given here. A pair of members is compared in the methods that have both. The methods disagree on it if two put it in opposite orders, each by more than any stated margin, and it's otherwise too close to tell if one is within that margin. Signs are counted likewise. A percentage is null where the mean size is within the margin. Agreement between methods doesn't show that they're right.", "quantities": [{"quantity": "the barrier to moving 10 Å from the lowest site, in eV", "methods_and_checks": ["Plane-wave PAW DFT, at Γ, as means over one to four periodic amorphous cells. The cells were quenched by a learned potential, or built by bond switching with an assumed chemistry and annealed by one, and then relaxed by DFT. r²SCAN found the structures. The other methods are single points at its lowest sites and its one or two highest tops, and may themselves prefer others. DD-PBE0 is PBE0 with 1/ε∞ of exact exchange. The guest is one added atom, and a charge is the whole cell's. The barriers missed their check, as singly charged ions' barriers in SiO₂ and As₂Se₃ were about a quarter too low, and most other films and charges are unchecked. Cells scatter by about 20%, and barriers over 2.8 eV are usually too high, as lower chains are missed."], "members": [{"member": "amorphous SiO₂", "note": "r²SCAN's cells give 3.07, 4.45, 3.38 and 3.60. Some have doubts on their state or path.", "r²SCAN": 3.63, "r²SCAN+rVV10": 3.6, "PBEsol": 3.61, "HSE06": 3.67, "DD-PBE0": 3.75}, {"member": "amorphous SiO₂ of low density", "note": "r²SCAN's cells give 3.39 and 3.41. Some have doubts on their state or path.", "r²SCAN": 3.4, "r²SCAN+rVV10": 3.32, "PBEsol": 3.11, "HSE06": 3.59, "DD-PBE0": 3.89}, {"member": "amorphous SiO₂ of ordinary density, built by bond switching", "note": "r²SCAN's cells give 2.81 and 3.72.", "r²SCAN": 3.26, "r²SCAN+rVV10": 3.24, "PBEsol": 3.49, "HSE06": 3.27, "DD-PBE0": 3.28}, {"member": "amorphous Si₄O₅N₂", "note": "r²SCAN's cells give 2.68 and 5.37. Some have doubts on their state or path.", "r²SCAN": 4.02, "r²SCAN+rVV10": 4.0, "PBEsol": 3.88, "HSE06": 4.15, "DD-PBE0": 4.36}, {"member": "borophosphosilicate glass with three B and two P to 14 Si", "note": "r²SCAN's cells give 4.85 and 4.66. Some have doubts on their state or path.", "r²SCAN": 4.75, "r²SCAN+rVV10": 4.74, "PBEsol": 4.48, "HSE06": 4.77, "DD-PBE0": 5.15}, {"member": "fluorosilicate glass (SiOF) with 7% F", "note": "r²SCAN's cells give 3.06, 3.19 and 4.26. Some have doubts on their state or path.", "r²SCAN": 3.5, "r²SCAN+rVV10": 3.48, "PBEsol": 3.54, "HSE06": 3.59, "DD-PBE0": 3.68}, {"member": "organosilicate glass (SiCOH) with one methyl group to three Si", "note": "r²SCAN's cells give 3.63, 3.38 and 3.22. Some have doubts on their state or path.", "r²SCAN": 3.41, "r²SCAN+rVV10": 3.36, "PBEsol": 3.35, "HSE06": 3.56, "DD-PBE0": 3.62}], "agreement": {"margin": 0.15, "all methods": {"on_each_member's_sign": {"agree": 7, "disagree": 0}, "on_each_pair's_order": {"agree": 11, "disagree": 3, "too_close_to_tell": 7}}, "r²SCAN+rVV10 against r²SCAN": {"on_each_member's_sign": {"agree": 7, "disagree": 0}, "on_each_pair's_order": {"agree": 15, "disagree": 0, "too_close_to_tell": 6}, "mean_difference": -0.0329, "mean_absolute_difference_as_percent_of_the_mean_size": 0.9, "mean_absolute_difference_in_changes_between_members_as_percent_of_their_mean_size": 4.7}, "PBEsol against r²SCAN": {"on_each_member's_sign": {"agree": 7, "disagree": 0}, "on_each_pair's_order": {"agree": 13, "disagree": 0, "too_close_to_tell": 8}, "mean_difference": -0.0729, "mean_absolute_difference_as_percent_of_the_mean_size": 4.0, "mean_absolute_difference_in_changes_between_members_as_percent_of_their_mean_size": 38.8}, "HSE06 against r²SCAN": {"on_each_member's_sign": {"agree": 7, "disagree": 0}, "on_each_pair's_order": {"agree": 13, "disagree": 0, "too_close_to_tell": 8}, "mean_difference": 0.09, "mean_absolute_difference_as_percent_of_the_mean_size": 2.4, "mean_absolute_difference_in_changes_between_members_as_percent_of_their_mean_size": 15.0}, "DD-PBE0 against r²SCAN": {"on_each_member's_sign": {"agree": 7, "disagree": 0}, "on_each_pair's_order": {"agree": 13, "disagree": 0, "too_close_to_tell": 8}, "mean_difference": 0.251, "mean_absolute_difference_as_percent_of_the_mean_size": 6.8, "mean_absolute_difference_in_changes_between_members_as_percent_of_their_mean_size": 35.9}}}]}